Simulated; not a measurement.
{"formula": "Ti2TaZn6", "space_group": "P6/mmm", "property": "plasma frequency and Fermi velocity", "method": {"name": "r²SCAN", "program": "The DFT code and BoltzTraP2 26.3.1", "known_error": "In our tests on 28 metals, its plasma frequencies missed the measured ones by 13% in the median and were mostly too high, most of all in the magnets Fe and FeSn, at 1.7 and 2.6 times the measured."}, "notes": ["BoltzTraP2 interpolated the bands from 345 irreducible k-points. The sums over the Fermi surface are at 300 K, without spin–orbit coupling, averaged over magnetic domains. The plasma frequency is Drude's, unscreened. All electrons are taken to have one mean free path λ, which isn't calculated. Correlations that make electrons heavier are left out.", "These are the figures of the magnetic order that is given, and can change much with that order."], "caution": "The crystal's structure or ground state is in some doubt; see the notes after the results.", "values": {"plasma_frequency_eV": 3.0, "rms_fermi_velocity_1e5_m_per_s": 3.05, "resistivity_times_mean_free_path_1e-16_ohm_m2": 17.8, "lowest_plasma_frequency_eV": 2.01, "highest_plasma_frequency_eV": 4.35, "resistivity_times_mean_free_path_along_best_axis_1e-16_ohm_m2": 8.97, "resistivity_times_mean_free_path_along_worst_axis_1e-16_ohm_m2": 34.8}, "structure": {"cell": {"a": 7.299, "c": 2.919}, "sites": [["Ti", "2c", "1/3", "2/3", 0], ["Ta", "1a", 0, 0, 0], ["Zn", "6k", 0.3339, 0, 0.5]], "relaxed_in": "r²SCAN", "starting_structure": "a calculated one from the Alexandria database"}, "ground_state": {"method": "r²SCAN", "program": "dft", "energy_above_hull_meV_per_atom": 87, "magnetic_order": "antiferromagnetic", "kind_of_order_is_decided_in_this_method": false}, "notes_on_the_results": {"notes": ["The plasma frequency is 2.01 eV in the ab plane and 4.35 along c, with a root mean square of 3.00. On their own k-mesh, these sums have 0.55 states per eV and atom at the Fermi level.", "The resistivity times λ is 34.8 × 10⁻¹⁶ Ω m² in the ab plane and 8.97 along c, with a harmonic mean of 17.8.", "The remaining notes are on the crystal's structure and ground state.", "The magnetic order is undecided, since the lowest states are too close to rank with confidence. DFT often gives a metal weak moments that the real one lacks, so this one's may not be real."]}, "run_times": {"this_property": ["r²SCAN single point with band energies, 5 runs (18 atoms, 408 k-points, spin-polarised): from 32 s (bands at 66 k-points) to 85 s (bands at 320 k-points) on 16 vCPUs (AMD EPYC), summing to 4.8 min.", "BoltzTraP2, band interpolation and Boltzmann transport, 3 runs (18 atoms): from 6 s (24 bands, 66 irreducible k-points) to 9 s (24 bands, 345 irreducible k-points) on 4 vCPUs (AMD EPYC), summing to 22 s.", "Together these used 79 vCPU-minutes."]}}